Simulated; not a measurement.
{"formula": "Hf4Co4Ge7", "space_group": "I4/mmm", "property": "electric field gradients and quadrupole couplings", "method": {"name": "r²SCAN", "program": "dft", "known_error": "In our tests on 74 crystals, 83 quadrupole couplings of various elements lay typically 10% from the measured ones, and within 25% four times in five, though small ones can be far off."}, "notes": ["The gradients are for atoms at rest. Vzz is the tensor's principal value of largest size. A coupling is the size of eQVzz/h, for the isotope's tabulated quadrupole moment Q (Stone, IAEA, INDC(NDS)-0833, 2021). A site's number counts its element's sites in the structure's order.", "Spin–orbit coupling is left out, which can move the gradients at and beside Hf. In our tests it moved some heavy elements' by next to nothing, and Bi's in Bi₂Se₃ by over half.", "The remaining notes are on the crystal's structure and ground state.", "r²SCAN puts the magnetic metals Cr, Fe and Co too low in energy beside many of their compounds, so one that has been made can seem unstable, most of all where that element is among its competing phases."], "caution": "Some of these results are doubtful; see the notes after them.", "values": {"sites": {"Hf1": {"Vzz_1e21_V_per_m2": 10.7, "asymmetry": 0.19, "isotope": "177Hf", "quadrupole_coupling_size_MHz": 876, "highest_NQR_line_MHz": 187}, "Hf2": {"Vzz_1e21_V_per_m2": 9.88, "asymmetry": 0.41, "isotope": "177Hf", "quadrupole_coupling_size_MHz": 805, "highest_NQR_line_MHz": 170}, "Co": {"Vzz_1e21_V_per_m2": -3.45, "asymmetry": 0.81, "Vzz_axis": "at right angles to c", "isotope": "59Co", "quadrupole_coupling_size_MHz": 35.1, "highest_NQR_line_MHz": 6.99}, "Ge1": {"Vzz_1e21_V_per_m2": 10.2, "asymmetry": 0.0, "isotope": "73Ge", "quadrupole_coupling_size_MHz": 48.3, "highest_NQR_line_MHz": 8.05}, "Ge2": {"Vzz_1e21_V_per_m2": 5.36, "asymmetry": 0.97, "isotope": "73Ge", "quadrupole_coupling_size_MHz": 25.4, "highest_NQR_line_MHz": 3.89}, "Ge3": {"Vzz_1e21_V_per_m2": 11.1, "asymmetry": 0.07, "isotope": "73Ge", "quadrupole_coupling_size_MHz": 52.8, "highest_NQR_line_MHz": 8.79}, "Ge4": {"Vzz_1e21_V_per_m2": -7.31, "asymmetry": 0.12, "isotope": "73Ge", "quadrupole_coupling_size_MHz": 34.7, "highest_NQR_line_MHz": 5.77}}}, "structure": {"cell": {"a": 13.092, "c": 5.165}, "sites": [["Hf", "8h", 0.3611, 0.3611, 0], ["Hf", "8i", 0.1957, 0, 0], ["Co", "16k", 0.1485, 0.6485, 0.25], ["Ge", "4e", 0, 0, 0.2507], ["Ge", "8h", 0.2073, 0.2073, 0], ["Ge", "8i", 0.406, 0, 0], ["Ge", "8j", 0.2078, 0.5, 0]], "relaxed_in": "r²SCAN", "starting_structure": "a calculated one from the Materials Project"}, "ground_state": {"method": "r²SCAN", "program": "dft", "energy_above_hull_meV_per_atom": 16, "magnetic_order": "none"}, "notes_on_the_results": {"notes": ["By Löwdin's projections, Co's d orbitals hold 8.01 electrons, and dxy + dx²−y² − (dxz + dyz)/2 − dz² is −0.15, with z along the axis of Vzz. These counts move charge from anions to cations, so they compare only between sites with like neighbours, and to about 0.03 electron. A positive imbalance makes Vzz more positive, but uneven p orbitals, which aren't counted, often outweigh it.", "At Hf1, Hf2, Ge1, Ge2, Ge3 and Ge4, a coarser mesh of k-points may change the gradient by up to a quarter, or by 0.04 × 10²¹ V/m² where it is small.", "Where the asymmetry is near 1, Vzz's sign and axis say little."]}, "run_times": {"this_property": ["r²SCAN single point with electric field gradients, 2 runs (30 atoms): 32 s (160 k-points) and 42 s (320 k-points) on 16 vCPUs (AMD EPYC).", "r²SCAN single point (30 atoms, 192 k-points): 49 s on 16 vCPUs (AMD EPYC).", "Together these used 33 vCPU-minutes."]}}